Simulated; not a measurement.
{"formula": "Cu2GeSe3", "space_group": "Cc", "property": "point defect", "of": {"defect": "Cu on Ge's site"}, "method": {"name": "HSE06 supercell at one k-point, with the atoms held where r²SCAN left them after a search in PBEsol, and corrected for its size", "program": "VASP 6.6.1, with our DFT code for the band gap and the permittivities, and pydefect 0.10.1 for the correction", "known_error": "This sort of defect wasn't checked systematically, but donors' levels deeper than 0.1 eV were 0.3 eV from measured ones on average, and anion vacancies' 0.5 eV; those tests had no host whose gap r²SCAN closes."}, "notes": ["Charges from +1 to −3 were calculated, in a supercell of 48 atoms whose images lie 10.4 Å apart. There, at one mean-value k-point, away from Γ, VASP relaxed 13 defect structures with PBEsol, and then, with r²SCAN, the best at each charge that the defect held. A relaxation stops, often at its first step in the second functional, once it is predicted to gain under 4 meV more in the first or 8 meV in the second, and that gain is counted. One that runs out of steps may have up to 50 meV left. The size correction (after Kumagai and Oba) uses a static permittivity of 14.4 to 19.3 by axis, from our DFT code's perturbation theory with r²SCAN. That functional gives this crystal a direct gap of only 0.12 eV, so the permittivity is a rough one, from a coarse k-mesh that avoids the points of high symmetry.", "Where Cu has a partly filled d or f shell, its levels are less sure, since its structures and spins are r²SCAN's, and a hybrid too can misplace such a shell.", "Each charge's spin was chosen in PBEsol, at a k-point that splits degenerate levels, so a higher one may be the true one. Only the nearest neighbours are listed, so longer bonds may be left out.", "The remaining notes are on the crystal's structure and ground state.", "r²SCAN puts Cu's and Ag's filled d levels too high, so such a compound's gap is typically 0.6 to 1.1 eV too narrow, and can close."], "caution": "Some of these results are doubtful; see the notes after them.", "values": {"host_band_gap_eV": 0.46}, "structure": {"cell": {"a": 6.784, "b": 11.822, "c": 6.826, "beta": 109.16}, "sites": [["Cu", "4a", 0, 0.0842, 0], ["Cu", "4a", 0.0117, 0.2521, 0.5025], ["Ge", "4a", 0.0228, 0.4129, 0.0196], ["Se", "4a", 0.3798, 0.0847, 0.1314], ["Se", "4a", 0.3851, 0.2498, 0.6321], ["Se", "4a", 0.3931, 0.4151, 0.1281]], "relaxed_in": "r²SCAN", "starting_structure": "a measured one from the Crystallography Open Database"}, "ground_state": {"method": "r²SCAN", "program": "our DFT code", "energy_above_hull_meV_per_atom": 12, "magnetic_order": "none"}, "notes_on_the_results": {"notes": ["VASP then ran HSE06 on five of the defect's structures and on the perfect cell, with the atoms held. Those are the states that were stable in r²SCAN or might become so, and the hybrid hasn't tested any other charge. The valence-band top is the perfect cell's highest level, moved by r²SCAN's step from its k-point to the true top, and the gap of 0.5 eV is HSE06's by our DFT code.", "A carrier is widely spread in the hybrid. In so small a cell its exchange with itself and the size correction then make its level too deep, so that isn't settled.", "As the Fermi level rises through the gap, the defect's charge seems to go from 0 to −1. (0/−1) isn't settled, and came out 0.15 eV above the valence-band top and 0.31 eV below the conduction-band bottom. No positive state was found to be stable in the gap.", "Counting from the valence-band top, the study from r²SCAN's energies, in the same gap, has (0/−1) not settled; (−1/−2) at 0.31 eV. Not all of that study's levels are settled.", "At a charge of −1, with two unpaired electrons and 45% of the atoms' spin on three Cu and two Se, it has 4 Se at 2.36 to 2.43 Å, where Ge had 4 Se at 2.37 to 2.51 Å. At a charge of 0, with three unpaired electrons and 46% of the atoms' spin on two Se and five Cu, it has 4 Se at 2.36 to 2.44 Å, where Ge had 4 Se at 2.37 to 2.51 Å.", "At a charge of 0 and −1 a carrier has a wide orbital, which in so small a cell gains up to 0.13 eV too much by exchange with itself, so it may be bound that much less.", "These further numbers aren't settled. Another state at a charge of 0 isn't counted, since a carrier has a wide orbital, which in so small a cell gains too much by exchange with itself. If it is counted, then by HSE06's own states, at 0, −1, −2 and −3, (0/−1) lies 0.21 eV above the valence-band top. The energy of so spread a hole depends on the cell. At its one k-point, the perfect crystal's highest filled level lies 0.04 eV below the valence-band top, and the hole gains up to 0.13 eV by exchange with itself.", "The closed shell at a charge of −3 didn't come out stable, but may be, since in r²SCAN the size correction and the valence-band top's move to HSE06's come to over two thirds of its level's height."]}, "run_times": {"this_property": ["Our DFT code, r²SCAN single point (12 atoms, 36 k-points): 11 s on 4 vCPUs (Intel Xeon 6975P-C).", "Our DFT code, HSE06 single point with band energies, 2 runs (12 atoms, 4×4×4 k-mesh): 3.0 min (bands at 4 k-points) and 3.8 min (bands at 5 k-points) on 16 vCPUs (AMD EPYC).", "Our DFT code, HSE06 single point (12 atoms, 4×4×4 k-mesh): 2.2 min on 16 vCPUs (AMD EPYC).", "Our DFT code, r²SCAN single point with band energies (12 atoms, 80 k-points, bands at 4 k-points): 23 s on 4 vCPUs (AMD EPYC).", "Our DFT code, r²SCAN DFPT permittivity and Born charges with their ground state (12 atoms, 36 k-points): 4.6 min on 16 vCPUs (AMD EPYC).", "Our DFT code, r²SCAN DFPT Γ-point phonons with their ground state (12 atoms, 36 k-points): 34 min on 16 vCPUs (AMD EPYC).", "pydefect, finite-size charge corrections, 17 runs: 2 to 3 s each on 4 vCPUs, summing to 35 s.", "Its runs, timed or not, include those on the perfect crystal, and the semilocal search for the defect's structures."]}}